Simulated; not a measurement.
{"formula": "La5Pb3Sb", "space_group": "P6_3/mcm", "property": "optical response and colour of a metal", "method": {"name": "r²SCAN", "program": "dft", "known_error": "In our tests on 21 metals, its reflectance near 633 nm missed the measured one by 4 percentage points in the median, but by 19 to 28 in copper, TiN and AuAl₂, and in an earlier test by 38 in VN."}, "notes": ["The spectrum is that of independent particles, without local fields or spin–orbit coupling. The free electrons' damping isn't calculated, but taken as 0.1 eV. The transitions between bands are smeared by 0.1 eV, and their lifetimes, which would smooth peaks and dips, are left out.", "A reflectance is a flat surface's at normal incidence, and the colour is that of its mirror reflection in daylight. They and ε are means over polarisations. The film is free-standing and has that mean ε, and the sunlight is AM1.5G. The sphere is far smaller than the wavelength, and a value for a range is a mean over photon energy. The dip is the lowest clear local minimum from 390 to 750 nm, and its place is only rough.", "r²SCAN misplaces the f levels of La, so the transitions from or to them are unreliable."], "caution": "Some of these results are doubtful; see the notes after them.", "values": {"unscreened_plasma_energy_of_free_electrons_eV": null, "polarisation_of_plasmon_and_onset": "none, as they are those of the mean ε", "lowest_plasmon_eV": null, "interband_onset_eV": null, "reflectance_percent": {"450 nm": 42, "550 nm": 48, "633 nm": 47, "650 nm": 46}, "permittivity_at_633_nm": {"ε1": 8.5, "ε2": 18}, "dip_in_reflectance": {"wavelength_nm": 400, "reflectance_percent": 41}, "interband_ε2": {"0.5 eV": 31, "0.75 eV": 37, "1 eV": 24, "1.25 eV": 17, "1.5 eV": 17, "2 eV": 18, "3 eV": 12, "5 eV": 7.8}, "colour_CIELAB": {"L*": 74, "a*": -2, "b*": 5, "C*": 6}, "sunlight_absorbed_by_an_opaque_piece_percent": 52, "daylight_through_a_10_nm_film_percent": 27, "width_of_hyperbolic_range_eV": 0.0, "absorption_of_a_small_sphere_in_water_um2_per_um3": {"400 to 700 nm": 15, "700 to 1350 nm": 5.7}, "mean_interband_ε2_from_800_to_2500_nm": 26}, "structure": {"cell": {"a": 9.843, "c": 7.365}, "sites": [["La", "4d", "1/3", "2/3", 0], ["La", "6g", 0.257, 0, 0.25], ["Pb", "6g", 0.6052, 0, 0.25], ["Sb", "2b", 0, 0, 0]], "relaxed_in": "r²SCAN", "starting_structure": "a calculated one from the Materials Project"}, "ground_state": {"method": "r²SCAN", "program": "dft", "energy_above_hull_meV_per_atom": 76, "magnetic_order": "none"}, "notes_on_the_results": {"notes": ["In this method it is a semimetal, whose few free carriers depend on how the Fermi level is smeared. Their plasma energy comes out about 0.9 eV (0.7 across c and 1.1 along c), which is too rough to count as a value, and the plasmon gets none either.", "Up to 8 eV, the mean ε₂ of the transitions between bands has local peaks of 39 at 0.7 eV and 14 at 3.8 eV. It is already over 1 at 0.3 eV, the lowest energy that is looked at, so no onset is given.", "The absorption of a small sphere of it in water has no strong, clear peak between 0.5 and 5 eV, but rises to 68 μm² per μm³ by 5 eV. The sphere's plasmon needs ε₁ near −3.5 and a small ε₂.", "From 3.73 eV to 4.01 eV, ε₁ is negative for one polarisation and positive for another, and that is the widest of several such stretches. But to count as hyperbolic it has to be larger in size than ε₂ in both, and no such range is 0.05 eV wide. Within that stretch it comes nearest at 3.84 eV, where ε is 2.5 + 15i across c and −2.4 + 14i along c."]}, "run_times": {"this_property": ["r²SCAN single point with independent-particle optics (18 atoms, 150 k-points, 396 bands, k·p interpolation between the k-points): 9.9 min on 4 vCPUs (AMD EPYC)."]}}